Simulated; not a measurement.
{"formula": "IrPt2Ga8", "space_group": "C2/m", "property": "Mössbauer parameters", "of": {"nucleus": "193Ir"}, "method": {"name": "r²SCAN", "program": "dft", "known_error": "These runs use's own PAW data, which differ from the ground state's."}, "notes": ["Spin–orbit coupling is left out, which can move the gradients at and beside Ir and Pt. In our tests it moved some heavy elements' by next to nothing, and Bi's in Bi₂Se₃ by over half."], "structure": {"cell": {"a": 19.333, "b": 3.12, "c": 6.117, "beta": 103.11}, "sites": [["Ir", "2a", 0, 0, 0], ["Pt", "4i", 0.3352, 0, 0.3534], ["Ga", "4i", 0.0991, 0, 0.3434], ["Ga", "4i", 0.1404, 0, 0.9611], ["Ga", "4i", 0.2756, 0, 0.7097], ["Ga", "4i", 0.4683, 0, 0.2936]], "relaxed_in": "r²SCAN", "starting_structure": "a calculated one from the Alexandria database"}, "values": {"sites": {"Ir": {"isomer_shift_mm_per_s": -0.57, "quadrupole_splitting_mm_per_s": 2.92, "Vzz_1e21_V_per_m2": 18.4, "asymmetry": 0.41, "Vzz_axis": "along b"}}}, "ground_state": {"method": "r²SCAN", "program": "dft", "energy_above_hull_meV_per_atom": 91, "magnetic_order": "none"}, "notes_on_the_results": {"notes": ["The parameters are for atoms at rest. Velocities are for the γ ray of 73 keV. The splitting has the sign of eQVzz, for the ground level's tabulated quadrupole moment Q of +751 mb (Stone, IAEA, INDC(NDS)-0833, 2021).", "By Löwdin's projections in the DFT code, Ir's d orbitals hold 8.08 electrons, and dxy + dx²−y² − (dxz + dyz)/2 − dz² is +0.04, with z along the axis of Vzz. These counts move charge from anions to cations, so they compare only between sites with like neighbours, and to about 0.03 electron. A positive imbalance makes Vzz more positive, but uneven p orbitals, which aren't counted, often outweigh it.", "The isomer shift is against Ir metal, from the density at the nucleus by a straight line that is fitted to the measured shifts of 7 sites. So few sites make the known error itself unsure, and five of them are complex ions, which we calculated in salts of our own choice."]}, "run_times": {"this_property": ["r²SCAN single point with electric field gradients (11 atoms, 1,260 k-points): 18 s on 16 vCPUs (Intel Xeon).", "r²SCAN single point with electric field gradients on a coarser k-mesh as a check (11 atoms, 480 k-points): 86 s on 4 vCPUs (Intel Xeon).", "r²SCAN single point (11 atoms, 480 k-points): 19 s on 16 vCPUs (AMD EPYC).", "Together these used 16 vCPU-minutes."]}}